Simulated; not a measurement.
{"formula": "Cs3TiTe3", "space_group": "C2/m", "property": "relaxed structure and formation energy", "method": {"name": "r²SCAN+rVV10", "program": "dft"}, "notes": ["The values with spin–orbit coupling rest on a further run, with no atom moved and the spins started along c. All the others leave it out.", "The hull is built from a list of measured and predicted phases of these elements, in the same method. Most of those were relaxed by a learned potential and then loosely by DFT, which in a few left the potential's cell as it was.", "In our tests the cohesive energies of 22 transition metals missed by 0.4 eV per atom on average, and a compound carries its elements' errors in proportion.", "A label such as Cs1 counts that element's sites, in the structure's order.", "The formation energy is relative to bcc Cs, ω-Ti (lower in r²SCAN+rVV10 than its usual form) and trigonal Te.", "Our list of phases has no other structure of this formula, so none was compared.", "Without a U, the gap in r²SCAN+rVV10 of a compound with moments on an open d shell can be several times too narrow.", "r²SCAN+rVV10 can choose the wrong magnetic order, or give one to a crystal that really has none."], "values": {"formation_energy_eV_per_atom": -1.187, "energy_above_hull_meV_per_atom": 0, "cohesive_energy_eV_per_atom": 3.3, "band_gap_eV": 0.7, "gap_is_direct": true, "least_direct_gap_eV": 0.7, "density_g_per_cm3": 4.41, "volume_Å3_per_atom": 44.57, "magnetic_order": "antiferromagnetic", "kind_of_order_is_decided_in_this_method": true, "net_moment_μB_per_formula_unit": 0.0, "formation_energy_with_spin_orbit_eV_per_atom": -1.182, "band_gap_with_spin_orbit_eV": 0.69, "dimensions_of_bonding": 3, "is_polar": false, "nearest_neighbours_Å": {"Ti–Te": 2.65, "Cs–Te": 3.69}, "neighbours": {"Cs1": "6 Te (2 at 3.70, 2 at 3.85 and 2 at 4.02 Å)", "Cs2": "6 Te (2 at 3.77, 2 at 4.00 and 2 at 4.32 Å) [2 more Te at 4.78 Å]", "Cs3": "5 Te (1 at 3.69, 2 at 3.80 and 2 at 3.88 Å) and 1 Cs at 3.76 Å", "Ti": "4 Te (2 at 2.65, 1 at 2.69 and 1 at 2.70 Å) and 1 Ti at 3.10 Å [TiTe₄ tetrahedron]", "Te1": "2 Ti at 2.69 and 2.70 Å (70° apart) and 5 Cs (1 at 3.69, 2 at 4.02 and 2 at 4.32 Å)", "Te2": "1 Ti at 2.65 Å and 6 Cs at 3.70 to 4.00 Å"}, "lowest_mixture_of_other_formulas": [{"formula": "Cs4TiTe4", "space_group": "P4_2/nmc", "share_of_atoms": 0.735, "formation_energy_eV_per_atom": -1.223, "structure_is_from": "our own calculations"}, {"formula": "CsTi3Te3", "space_group": "P6_3/m", "share_of_atoms": 0.143, "formation_energy_eV_per_atom": -0.935, "structure_is_from": "Alexandria"}, {"formula": "Cs2Te", "space_group": "Pnma", "share_of_atoms": 0.122, "formation_energy_eV_per_atom": -1.257, "structure_is_from": "the Materials Project"}], "energy_above_that_mixture_meV_per_atom": -1}, "structure": {"cell": {"a": 9.661, "b": 14.089, "c": 9.614, "beta": 107.54}, "sites": [["Cs", "4g", 0, 0.1599, 0], ["Cs", "4h", 0, 0.3011, 0.5], ["Cs", "4i", 0.3887, 0, 0.1301], ["Ti", "4i", 0.1343, 0, 0.6376], ["Te", "4i", 0.1452, 0, 0.3613], ["Te", "8j", 0.2292, 0.3485, 0.2228]], "relaxed_in": "r²SCAN+rVV10", "before_relaxation": {"source": "a calculated one from the Alexandria database", "space_group": "C2/m", "cell": {"a": 9.956, "b": 15.17, "c": 9.402, "beta": 107.41}, "sites": [["Cs", "4g", 0, 0.1722, 0], ["Cs", "4h", 0, 0.2823, 0.5], ["Cs", "4i", 0.3903, 0, 0.1353], ["Ti", "4i", 0.1365, 0, 0.6331], ["Te", "4i", 0.127, 0, 0.3443], ["Te", "8j", 0.2253, 0.358, 0.2283]]}}, "notes_on_the_results": {"notes": ["DFT reaches this structure both by itself and after a learned potential has taken the relaxation's first steps. No distortion of lower symmetry was looked for, except any that an order of spins or orbitals brings, so the crystal may be unstable against one.", "Through its 4 Te, Ti shares an edge with 1 Ti. That count leaves out Cs.", "The band gap is direct, at the zone-boundary point k = (0, 1, 0). The valence bands are as high at the zone-boundary point k = (0, 1, 0.5), to within 0.01 eV. Here k is in the reciprocal axes of the conventional cell."], "on_the_method": {"known_error": "On compounds with a large volume per atom in our tests, it missed measured formation enthalpies by 0.06 eV per atom and volumes by 1.7% on average. Its competing phases and elements may have used any of our builds. Put on one zero, their energies agreed within 0.13 meV per atom in nine of ten, but about one magnetic run in fifty ended in another state."}}, "run_times": {"relaxation_and_ground_state": ["The learned potential PET-MAD, first guess at the structure, which DFT may not use (14 atoms): 16 s on 4 vCPUs (Intel Xeon).", "r²SCAN+rVV10 single point, 2 runs (14 atoms, 18 k-points, spin-polarised): 11 s each on 16 vCPUs.", "r²SCAN+rVV10 single point, 2 runs (14 atoms, 64 k-points, spin-polarised): 36 to 57 s each on 4 vCPUs.", "r²SCAN+rVV10 relaxation, 2 runs (14 atoms, spin-polarised): 74 s (30 k-points, 8 steps) and 80 s (18 k-points, 5 steps) on 4 vCPUs.", "r²SCAN+rVV10 relaxation, 6 runs (spin-polarised): from 15 s (14 atoms, 36 k-points, 2 steps) to 83 s (28 atoms, 18 k-points, 7 steps) on 16 vCPUs, summing to 3.9 min.", "r²SCAN+rVV10 relaxation (14 atoms, 18 k-points, spin-polarised, 2 steps): 3 s on one H100 GPU.", "r²SCAN+rVV10 single point (14 atoms, 36 k-points, light settings): 14 s on 4 vCPUs (AMD EPYC).", "r²SCAN+rVV10 single point, 33 runs (spin-polarised, light settings): from 8 s (14 atoms, 42 k-points) to 52 s (28 atoms, 40 k-points) on 16 vCPUs, summing to 11 min.", "r²SCAN+rVV10 single point with band energies, 3 runs (14 atoms, spin-polarised): from 38 s (3×3×3 k-mesh, bands at 11 k-points) to 2.0 min (64 k-points, bands at 76 k-points) on 16 vCPUs (Intel Xeon), summing to 3.4 min.", "r²SCAN+rVV10+SOC single point with band energies (14 atoms, 3×3×3 k-mesh, bands at 11 k-points): 30 min on 4 vCPUs (Intel Xeon 6975P-C).", "Together these used 7.2 vCPU-hours and 3 s of an H100."]}}